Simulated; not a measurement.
{"formula": "GaAlO3", "space_group": "R32", "property": "barrier to an ion's migration", "of": {"ion": "O", "charge": -2, "mechanism": "vacancy", "path": "the easiest that leads in all three directions"}, "method": {"name": "r²SCAN in a supercell, on paths from nudged elastic bands in the learned potential PET-MAD", "program": "Our DFT code, with UPET 0.3.1 and ASE 3.30 for the paths", "known_error": "For doubly charged ions in crystals without moments we have compared only four barriers with measurements, which plain r²SCAN missed by 0.1 to 0.3 eV, three of them too low."}, "notes": ["The barrier is the least energy, above the lowest form of one isolated vacancy, at which the hops that were found join into one network in three directions. The energy to make the vacancy, its binding to other defects, and zero-point motion are left out.", "The supercell has 80 atoms and repeats every 9.8 Å, with the crystal's lattice held. The vacancy is made by removing O²⁻, against a uniform background charge, so no polaron goes with it.", "The potential's own figures come from structures that the learned potential PET-MAD relaxed and DFT didn't. The potential was trained on r²SCAN, and has no notion of charge.", "Within one search, any second potential only recalculates the energies, with no atom moved, and its figures aren't given here.", "An element's sites are numbered in the order in which the structure lists them.", "The search follows a limited number of forms and hops, and can miss a lower path.", "Fixed settings of the search for hops, unless a run says otherwise: BFGS relaxes the defect's forms to 0.015 eV/Å or for 150 steps, whichever comes first. Each hop is first relaxed halfway along, in up to 5 of the roomiest ways past the atoms in between. Only hops that may bear on a barrier, and a few more, get a band, by one of those ways. Another way gets one only if its middle lies below that band's top, so a lower way can be missed. A band starts with 5 to 9 images between its ends, and has springs of 1 eV/Å² and the improved tangent. FIRE moves it to 0.3 eV/Å or for 25 steps, and then, with its top image climbing and looser limits for the others, to 0.04 eV/Å or for 80 steps. A band that passes a resting place is split there. A top image that hasn't settled is then moved on its own, by BFGS. A hop is given up if its ends relax to other places, if over 0.12 eV/Å is left on its top image, or if an atom jumps over 2.2 Å between images. In a larger cell BFGS relaxes each form and saddle to 0.01 eV/Å or for 110 steps, with a saddle kept from moving along its band. Any band still running 120 minutes into the search is stopped, and so is any relaxation at 180 minutes.", "Fixed settings of DFT's correction of a hop: it takes up to 10 quasi-Newton steps, which start from the potential's force constants and move no atom over 0.2 Å. They end once the next is predicted to change the energy by under 0.02 eV, or 0.06 after the last that is allowed, and that change is added. A saddle whose first forces reach 0.15 eV/Å (rms) is also tested by a step off it, if any step is left.", "The remaining notes are on the crystal's structure and ground state.", "The gap in r²SCAN is typically 20 to 30% too narrow, by our tests."], "caution": "Some of these results are doubtful; see the notes after them.", "structure": {"cell": {"a": 4.876, "c": 13.212}, "sites": [["Ga", "6c", 0, 0, 0.1043], ["Al", "6c", 0, 0, 0.3971], ["O", "9d", 0.3165, 0, 0], ["O", "9e", 0.7055, 0, 0.5]], "relaxed_in": "r²SCAN", "starting_structure": "an ordered model of a disordered alloy, made by putting other elements into a structure from the Materials Project or the Crystallography Open Database and relaxing it with the learned potential PET-OMat"}, "values": {"barrier_in_all_three_directions_eV": 1.6, "hops_calculated_in_DFT": [{"between": "O2 and O2", "length_Å": 2.49, "direction": "along ⟨1 −1 0⟩", "saddle_above_the_lowest_form_eV": 0.75}, {"between": "O1 and O1", "length_Å": 2.67, "direction": "along ⟨1 −1 0⟩", "saddle_above_the_lowest_form_eV": 1.32}, {"between": "O2 and O1", "length_Å": 2.73, "saddle_above_the_lowest_form_eV": 1.6}, {"between": "O2 and O1", "length_Å": 2.83, "direction": "along ⟨201⟩", "saddle_above_the_lowest_form_eV": 1.76}, {"between": "O2 and O1", "length_Å": 2.67, "saddle_above_the_lowest_form_eV": 1.89}], "energy_above_the_lowest_form_eV": {"O2": 0.0, "O1": 0.22}, "neighbours_of_the_moving_ion": {"at_the_limiting_saddle": "1 Al at 1.79 Å and 1 Ga at 2.08 Å", "nearest_other_atom_there": "Al at 2.32 Å", "nearest_Al_there_had_they_not_moved": "1.67 Å", "nearest_Al_when_it_is_on_its_lattice_site": "2 at 1.87 Å"}, "by_the_learned_potential_alone": {"barrier_in_all_three_directions_without_size_correction_eV": null, "energies_along_the_limiting_hop_without_size_correction_eV": [0.0, 0.79, 1.63, 2.42, 2.01, 1.32, 0.95], "limiting_hop_bows_by_Å": 0.4}}, "ground_state": {"method": "r²SCAN", "program": "our DFT code", "energy_above_hull_meV_per_atom": 20, "magnetic_order": "none"}, "repeats": [{"of": "a search for hops corrected by DFT", "report": ["Where the record gives no value, any figure that this repeat has for it isn't a value either.", "Barrier for O by vacancies, with the same supercell, vacancy and saddle calculated again in VASP: 1.60 eV. Whether the vacancy gives up its charge to the crystal's bands was tested only in our DFT code.", "Only the lowest vacancy and the limiting saddle were repeated. The hops, and any correction for the cell's size, come from structures that the potential relaxed and DFT didn't."]}], "notes_on_the_results": {"notes": ["As the potential relaxes it in this supercell, without DFT, the vacancy is lowest at O2. It is 0.94 eV higher at O1. As DFT relaxed O2, an atom moved 0.8 Å, so its energy may be another form's.", "The barrier isn't corrected for the strain between the defect and its periodic copies, which is often worth 0.1 eV. The potential's correction, from a cell of 320 atoms (14.3 Å), wasn't applied, since the potential misses r²SCAN's energy for a form or saddle here by over 0.2 eV. By a sum over point charges, the charge's interaction with its copies makes the barrier too high by about 0.5 eV divided by the static permittivity, which wasn't calculated.", "On the potential's vacancy and saddle, r²SCAN found forces of 0.63 eV/Å (rms). Relaxing them in r²SCAN moved atoms by up to 0.78 Å. That took 7 steps for the vacancy and 1 step for the saddle.", "Of 8 candidate hops, the potential has a finished band for 7. With no correction for the cell's size, it has the limiting hop's top at 2.42 eV. The lowest hops that this calculation left to the potential are one from O1 to O1, of 2.89 Å along ⟨1 −1 0⟩, with its top at 3.41 eV; one from O2 to O2, of 2.99 Å in the ab plane, at 3.56 eV.", "The easiest path takes 1.60 eV, by a calculation that rests partly on structures which only the potential relaxed.", "The potential's own barrier has no value, since the vacancy's forms shift against each other by 1.63 eV between supercells of 80 and 320 atoms. Taken as they stand, its energies give 2.42 eV in this supercell."]}, "run_times": {"this_property": ["The learned potential PET-MAD, relaxations and nudged elastic bands for a vacancy's hops, then single points of the smaller cell in PET-OMat (79 atoms, at least 7 paths, minima and saddles relaxed again with 319 atoms): 4.9 min on 16 vCPUs (AMD EPYC).", "The learned potential PET-MAD, finite-difference Hessian to precondition DFT's steps, 7 runs (79 atoms): 47 s to 1.7 min each on 4 vCPUs (AMD EPYC), summing to 9.4 min.", "Our DFT code, r²SCAN single point, 23 runs (79 atoms, 1 k-point, charged cell): 16 to 27 s each on 4 vCPUs (AMD EPYC), summing to 7.6 min.", "Together these used 2.4 vCPU-hours."]}}